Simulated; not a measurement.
{"material": "β-Al₀.₂₅Ga₁.₇₅O₃/β-In₀.₂₅Ga₁.₇₅O₃ on β-Al₀.₂₅Ga₁.₇₅O₃(−201)", "family": "junctions of β-Ga₂O₃'s alloys", "design": {"substrate": "beta-Al0.25Ga1.75O3", "face": "-201", "first": "beta-Al0.25Ga1.75O3", "second": "beta-In0.25Ga1.75O3"}, "junction": "β-Al₀.₂₅Ga₁.₇₅O₃/β-In₀.₂₅Ga₁.₇₅O₃ on β-Al₀.₂₅Ga₁.₇₅O₃(−201)", "structure": "β-gallia", "substrate": "β-Al₀.₂₅Ga₁.₇₅O₃", "face": "(−201)", "method": {"program": "dft", "version": "0.2.0 for most permittivities and relaxations of superlattices", "settings": "PAW at 520 eV. Each layer is relaxed in r²SCAN as a strained bulk crystal. Its band edges are those of a dielectric-dependent hybrid, which is PBE0 with its share of exact exchange set once to the inverse of the layer's electronic permittivity in r²SCAN. r²SCAN adds the shifts from a finer k-mesh and from spin–orbit coupling. The potentials at the atoms of an r²SCAN superlattice line up the two layers, whose middles are held while the interfaces relax, and the barriers are the mean of its two interfaces'."}, "check_against_measurements": {"summary": "The barrier for electrons was compared with 10 measured junctions of β-(Al,Ga)₂O₃ on β-Ga₂O₃ (Bhuiyan et al., 2020, 2021 and 2023; Wakabayashi et al., 2018), each a valence offset from photoemission plus measured gaps, with up to 52% Al, which was rounded to eighths. Its mean error was 0.07 eV in a value and 0.12 eV in a change between two junctions, but nine of the ten come from one laboratory and are uncertain by 0.15 to 0.2 eV, and four are on (100), which isn't offered here since its calculated value depends by up to 0.2 eV on where the alloy's cell is cut. The barrier for holes, on which the type of alignment rests, failed its check, and the face's effect, alloys with In or more Al, other substrates and the gaps are unchecked.", "properties": {"barrier for electrons": {"bar": "met", "least_change_taken_as_resolved": "0.2 eV"}}, "failed": {"barrier for holes": "an error in a change of 0.133 eV, against a bar of 0.06 and 0.125 for predicting no change"}}, "warnings": "An alloy is one small ordered cell, the interfaces are undoped, and the atoms don't vibrate. Whether a layer could be grown, or would relax its strain, separate or take another structure, is untested.", "definitions": "The barrier for electrons is the second layer's conduction edge less the first's, and that for holes is the first's valence edge less the second's. Of the four methods, the last is the result, and the only one that the check against measurements speaks of. The substrate only sets the lattice in the plane. Strain is positive under tension, against a lattice that in an alloy is interpolated linearly between calculated ones.", "barriers_from_the_first_layer_into_the_second_eV": {"r²SCAN": {"electrons": -0.207, "holes": -0.104}, "HSE06": {"electrons": -0.208, "holes": -0.102}, "dielectric-dependent hybrid": {"electrons": -0.245, "holes": -0.16}, "that hybrid with spin–orbit coupling": {"electrons": -0.245, "holes": -0.16}}, "calculated_alignment": "straddling (type I)", "layers": [{"material": "β-Al₀.₂₅Ga₁.₇₅O₃", "is_an_ordered_model_of_an_alloy": true, "strains_along_the_cell_vectors_in_the_plane_percent": [0.0, 0.0], "principal_strains_in_the_plane_percent": [0.0, 0.0], "strain_along_the_growth_percent": -0.02, "mean_bonds_A": {"Al–O": 1.944, "Ga–O": 1.994, "Ga–O in tetrahedra": 1.844}, "electronic_permittivity_r2scan": 3.66, "share_of_exact_exchange": 0.273, "orbitals_of_the_edges_r2scan": {"valence": {"O 2p": 0.985, "Ga 4p": 0.006, "Ga 3d": 0.006}, "conduction": {"O 2s": 0.314, "O 2p": 0.026, "Al 3s": 0.04, "Ga 4s": 0.607, "Ga 4p": 0.013}}, "gap_eV": {"r²SCAN": 3.2, "HSE06": 4.341, "dielectric-dependent hybrid": 5.305, "that hybrid with spin–orbit coupling": 5.306}, "structure_before_relaxing_A": {"symbols": ["O", "O", "O", "O", "O", "O", "O", "O", "O", "O", "O", "O", "Al", "Ga", "Ga", "Ga", "Ga", "Ga", "Ga", "Ga"], "cell": [[14.667511, 0.0, 0.0], [0.0, 3.023, 0.0], [3.412467, 0.0, 4.671327]], "positions": [[3.277985, 0.0, 1.013678], [10.61174, 1.5115, 1.013678], [12.998115, 0.0, 1.027692], [5.664359, 1.5115, 1.027692], [8.179389, 0.0, 1.237902], [15.513145, 1.5115, 1.237902], [9.900589, 0.0, 3.433425], [2.566833, 1.5115, 3.433425], [5.081864, 0.0, 3.643635], [12.415619, 1.5115, 3.643635], [14.801993, 0.0, 3.657649], [7.468238, 1.5115, 3.657649], [5.007429, 0.0, 0.028028], [12.341184, 1.5115, 0.028028], [13.07255, 0.0, 4.643299], [5.738794, 1.5115, 4.643299], [14.661235, 0.0, 1.798461], [7.327479, 1.5115, 1.798461], [3.418743, 0.0, 2.872866], [10.752499, 1.5115, 2.872866]]}, "structure_after_relaxing_A": {"symbols": ["O", "O", "O", "O", "O", "O", "O", "O", "O", "O", "O", "O", "Al", "Ga", "Ga", "Ga", "Ga", "Ga", "Ga", "Ga"], "cell": [[14.667511, 0.0, 0.0], [0.0, 3.023, 0.0], [3.418365, 0.0, 4.670332]], "positions": [[3.348426, 0.0, 0.992614], [10.602073, 1.5115, 1.027142], [13.016081, 0.0, 1.026206], [5.652694, 1.5115, 0.965812], [8.155614, -0.0, 1.240711], [15.542007, 1.5115, 1.22541], [9.848646, -0.0, 3.478778], [2.58586, 1.5115, 3.43336], [5.116913, 0.0, 3.625175], [12.385878, 1.5115, 3.645268], [14.798627, 0.0, 3.661733], [7.510431, 1.5115, 3.672366], [5.010356, -0.0, 0.008411], [12.346613, 1.5115, 0.019455], [13.047528, -0.0, 4.664963], [5.772477, 1.5115, 4.653606], [14.671639, 0.0, 1.803417], [7.281745, 1.5115, 1.811604], [3.452459, 0.0, 2.855527], [10.712692, 1.5115, 2.891764]]}}, {"material": "β-In₀.₂₅Ga₁.₇₅O₃", "is_an_ordered_model_of_an_alloy": true, "strains_along_the_cell_vectors_in_the_plane_percent": [-2.19, -2.04], "principal_strains_in_the_plane_percent": [-2.19, -2.04], "strain_along_the_growth_percent": 1.91, "mean_bonds_A": {"In–O": 2.128, "Ga–O": 1.994, "Ga–O in tetrahedra": 1.839}, "electronic_permittivity_r2scan": 3.79, "share_of_exact_exchange": 0.264, "orbitals_of_the_edges_r2scan": {"valence": {"O 2p": 0.982, "Ga 3d": 0.007}, "conduction": {"O 2s": 0.313, "O 2p": 0.015, "In 5s": 0.106, "Ga 4s": 0.548, "Ga 4p": 0.016}}, "gap_eV": {"r²SCAN": 2.889, "HSE06": 4.031, "dielectric-dependent hybrid": 4.901, "that hybrid with spin–orbit coupling": 4.901}, "structure_before_relaxing_A": {"symbols": ["O", "O", "O", "O", "O", "O", "O", "O", "O", "O", "O", "O", "In", "Ga", "Ga", "Ga", "Ga", "Ga", "Ga", "Ga"], "cell": [[14.667511, 0.0, 0.0], [0.0, 3.023, 0.0], [3.506029, 0.0, 4.790785]], "positions": [[3.298288, 0.0, 1.0396], [10.632043, 1.5115, 1.0396], [13.018698, 0.0, 1.053973], [5.684943, 1.5115, 1.053973], [8.204183, 0.0, 1.269558], [15.537939, 1.5115, 1.269558], [9.969357, 0.0, 3.521227], [2.635602, 1.5115, 3.521227], [5.154842, 0.0, 3.736812], [12.488598, 1.5115, 3.736812], [14.875253, 0.0, 3.751185], [7.541497, 1.5115, 3.751185], [5.00799, 0.0, 0.028745], [12.341746, 1.5115, 0.028745], [13.165551, 0.0, 4.76204], [5.831795, 1.5115, 4.76204], [14.697257, 0.0, 1.844452], [7.363501, 1.5115, 1.844452], [3.476284, 0.0, 2.946333], [10.81004, 1.5115, 2.946333]]}, "structure_after_relaxing_A": {"symbols": ["O", "O", "O", "O", "O", "O", "O", "O", "O", "O", "O", "O", "In", "Ga", "Ga", "Ga", "Ga", "Ga", "Ga", "Ga"], "cell": [[14.667511, 0.0, 0.0], [0.0, 3.023, 0.0], [3.421086, 0.0, 4.819882]], "positions": [[3.14683, 0.0, 1.083077], [10.636065, 1.5115, 0.989671], [12.963496, 0.0, 1.070389], [5.709216, 1.5115, 1.266816], [8.230592, 0.0, 1.253934], [15.43497, 1.5115, 1.30459], [10.06194, 0.0, 3.427235], [2.549577, 1.5115, 3.549023], [4.990036, 0.0, 3.824551], [12.495721, 1.5115, 3.738158], [14.828094, 0.0, 3.769343], [7.385402, 1.5115, 3.739913], [5.056982, 0.0, 0.005812], [12.36252, 1.5115, -0.014909], [13.107216, 0.0, 4.789864], [5.62404, 1.5115, 4.834622], [14.603694, 0.0, 1.910094], [7.403993, 1.5115, 1.892678], [3.384743, 0.0, 2.935049], [10.910843, 1.5115, 2.828916]]}}], "superlattice": {"thicknesses_A": {"β-Al₀.₂₅Ga₁.₇₅O₃": 14.0, "β-In₀.₂₅Ga₁.₇₅O₃": 14.5}, "atoms_held": [1, 4, 7, 10, 13, 16, 19, 22, 25, 28, 31, 34, 37, 40, 43, 46, 49, 52, 55, 58, 61, 64, 67, 70, 73, 76, 79, 82, 85, 88, 91, 94, 97, 100, 103, 106, 109, 112, 115, 118], "structure_before_relaxing_A": {"symbols": ["O", "O", "O", "O", "O", "O", "O", "O", "O", "O", "O", "O", "O", "O", "O", "O", "O", "O", "O", "O", "O", "O", "O", "O", "O", "O", "O", "O", "O", "O", "O", "O", "O", "O", "O", "O", "Al", "Al", "Al", "Ga", "Ga", "Ga", "Ga", "Ga", "Ga", "Ga", "Ga", "Ga", "Ga", "Ga", "Ga", "Ga", "Ga", "Ga", "Ga", "Ga", "Ga", "Ga", "Ga", "Ga", "O", "O", "O", "O", "O", "O", "O", "O", "O", "O", "O", "O", "O", "O", "O", "O", "O", "O", "O", "O", "O", "O", "O", "O", "O", "O", "O", "O", "O", "O", "O", "O", "O", "O", "O", "O", "In", "In", "In", "Ga", "Ga", "Ga", "Ga", "Ga", "Ga", "Ga", "Ga", "Ga", "Ga", "Ga", "Ga", "Ga", "Ga", "Ga", "Ga", "Ga", "Ga", "Ga", "Ga", "Ga"], "cell": [[14.667511, 0.0, 0.0], [0.0, 3.023, 0.0], [5.850842, 0.0, 28.470642]], "positions": [[3.348426, 0.0, 0.992614], [6.766791, 0.0, 5.662946], [10.185156, 0.0, 10.333278], [10.602073, 1.5115, 1.027142], [14.020438, 1.5115, 5.697474], [2.771292, 1.5115, 10.367806], [13.016081, 0.0, 1.026206], [1.766935, 0.0, 5.696538], [5.1853, 0.0, 10.36687], [5.652694, 1.5115, 0.965812], [9.071059, 1.5115, 5.636144], [12.489424, 1.5115, 10.306476], [8.155614, 0.0, 1.240711], [11.573979, 0.0, 5.911043], [14.992344, 0.0, 10.581375], [0.874496, 1.5115, 1.22541], [4.292861, 1.5115, 5.895742], [7.711226, 1.5115, 10.566074], [9.848646, 0.0, 3.478778], [13.267011, 0.0, 8.14911], [16.685376, 0.0, 12.819442], [2.58586, 1.5115, 3.43336], [6.004225, 1.5115, 8.103692], [9.42259, 1.5115, 12.774024], [5.116913, 0.0, 3.625175], [8.535278, 0.0, 8.295507], [11.953643, 0.0, 12.965839], [12.385878, 1.5115, 3.645268], [15.804243, 1.5115, 8.3156], [4.555097, 1.5115, 12.985932], [14.798627, 0.0, 3.661733], [3.549481, 0.0, 8.332065], [6.967846, 0.0, 13.002397], [7.510431, 1.5115, 3.672366], [10.928796, 1.5115, 8.342698], [14.347161, 1.5115, 13.01303], [5.010356, 0.0, 0.008411], [8.428721, 0.0, 4.678743], [11.847086, 0.0, 9.349075], [12.346613, 1.5115, 0.019455], [1.097467, 1.5115, 4.689787], [4.515832, 1.5115, 9.360119], [13.047528, 0.0, 4.664963], [16.465893, 0.0, 9.335295], [5.216747, 0.0, 14.005627], [5.772477, 1.5115, 4.653606], [9.190842, 1.5115, 9.323938], [12.609207, 1.5115, 13.99427], [14.671639, 0.0, 1.803417], [3.422493, 0.0, 6.473749], [6.840858, 0.0, 11.144081], [7.281745, 1.5115, 1.811604], [10.70011, 1.5115, 6.481936], [14.118475, 1.5115, 11.152268], [3.452459, 0.0, 2.855527], [6.870824, 0.0, 7.525859], [10.289189, 0.0, 12.196191], [10.712692, 1.5115, 2.891764], [14.131057, 1.5115, 7.562096], [2.881911, 1.5115, 12.232428], [13.401925, 0.0, 15.094073], [16.823011, 0.0, 19.913955], [5.576586, 0.0, 24.733837], [6.223649, 1.5115, 15.000667], [9.644735, 1.5115, 19.820549], [13.065821, 1.5115, 24.640431], [8.55108, 0.0, 15.081385], [11.972166, 0.0, 19.901267], [15.393252, 0.0, 24.721149], [15.964311, 1.5115, 15.277812], [4.717886, 1.5115, 20.097694], [8.138972, 1.5115, 24.917576], [3.818176, 0.0, 15.26493], [7.239262, 0.0, 20.084812], [10.660348, 0.0, 24.904694], [11.022554, 1.5115, 15.315586], [14.44364, 1.5115, 20.135468], [17.864726, 1.5115, 24.95535], [5.649524, 0.0, 17.438231], [9.07061, 0.0, 22.258113], [12.491696, 0.0, 27.077995], [12.804672, 1.5115, 17.560019], [16.225758, 1.5115, 22.379901], [19.646844, 1.5115, 27.199783], [15.245131, 0.0, 17.835547], [18.666217, 0.0, 22.655429], [7.419792, 0.0, 27.475311], [8.083305, 1.5115, 17.749154], [11.504391, 1.5115, 22.569036], [14.925477, 1.5115, 27.388918], [10.415678, 0.0, 17.780339], [13.836764, 0.0, 22.600221], [17.25785, 0.0, 27.420103], [17.640497, 1.5115, 17.750909], [6.394072, 1.5115, 22.570791], [9.815158, 1.5115, 27.390673], [15.312077, 0.0, 14.016808], [4.065652, 0.0, 18.83669], [7.486738, 0.0, 23.656572], [7.950104, 1.5115, 13.996087], [11.37119, 1.5115, 18.815969], [14.792276, 1.5115, 23.635851], [8.6948, 0.0, 18.80086], [12.115886, 0.0, 23.620742], [15.536972, 0.0, 28.440624], [15.879135, 1.5115, 18.845618], [19.300221, 1.5115, 23.6655], [2.202954, 1.5115, 0.01474], [10.191278, 0.0, 15.92109], [13.612364, 0.0, 20.740972], [17.03345, 0.0, 25.560854], [17.659088, 1.5115, 15.903674], [6.412663, 1.5115, 20.723556], [9.833749, 1.5115, 25.543438], [13.639838, 0.0, 16.946045], [17.060924, 0.0, 21.765927], [5.814499, 0.0, 26.585809], [6.498427, 1.5115, 16.839912], [9.919513, 1.5115, 21.659794], [13.340599, 1.5115, 26.479676]]}, "structure_after_relaxing_A": {"symbols": ["O", "O", "O", "O", "O", "O", "O", "O", "O", "O", "O", "O", "O", "O", "O", "O", "O", "O", "O", "O", "O", "O", "O", "O", "O", "O", "O", "O", "O", "O", "O", "O", "O", "O", "O", "O", "Al", "Al", "Al", "Ga", "Ga", "Ga", "Ga", "Ga", "Ga", "Ga", "Ga", "Ga", "Ga", "Ga", "Ga", "Ga", "Ga", "Ga", "Ga", "Ga", "Ga", "Ga", "Ga", "Ga", "O", "O", "O", "O", "O", "O", "O", "O", "O", "O", "O", "O", "O", "O", "O", "O", "O", "O", "O", "O", "O", "O", "O", "O", "O", "O", "O", "O", "O", "O", "O", "O", "O", "O", "O", "O", "In", "In", "In", "Ga", "Ga", "Ga", "Ga", "Ga", "Ga", "Ga", "Ga", "Ga", "Ga", "Ga", "Ga", "Ga", "Ga", "Ga", "Ga", "Ga", "Ga", "Ga", "Ga", "Ga"], "cell": [[14.667511, 0.0, 0.0], [0.0, 3.023, 0.0], [5.850842, 0.0, 28.470642]], "positions": [[3.355508, -0.0, 0.947386], [6.766791, 0.0, 5.662946], [10.176502, -0.0, 10.330309], [10.586385, 1.5115, 0.997503], [14.020438, 1.5115, 5.697474], [2.79003, 1.5115, 10.318935], [13.001564, -0.0, 1.000486], [1.766935, 0.0, 5.696538], [5.171145, -0.0, 10.383068], [5.67883, 1.5115, 0.9196], [9.071059, 1.5115, 5.636144], [12.46724, 1.5115, 10.291281], [8.160139, 0.0, 1.213569], [11.573979, 0.0, 5.911043], [15.003857, 0.0, 10.603421], [0.876155, 1.5115, 1.220758], [4.292861, 1.5115, 5.895742], [7.700217, 1.5115, 10.556095], [9.843879, -0.0, 3.467949], [13.267011, 0.0, 8.14911], [16.913259, 0.0, 12.730934], [2.587765, 1.5115, 3.422935], [6.004225, 1.5115, 8.103692], [9.406404, 1.5115, 12.770234], [5.104696, -0.0, 3.610553], [8.535278, 0.0, 8.295507], [11.867571, -0.0, 13.035674], [12.372426, 1.5115, 3.639404], [15.804243, 1.5115, 8.3156], [4.690578, 1.5115, 12.991212], [14.792101, -0.0, 3.652548], [3.549481, 0.0, 8.332065], [7.026368, 0.0, 13.005764], [7.505517, 1.5115, 3.661961], [10.928796, 1.5115, 8.342698], [14.17234, 1.5115, 12.967444], [5.031168, 0.0, -0.032828], [8.428721, 0.0, 4.678743], [11.832739, -0.0, 9.331235], [12.329613, 1.5115, -0.016677], [1.097467, 1.5115, 4.689787], [4.521025, 1.5115, 9.330762], [13.044107, 0.0, 4.648948], [16.465893, 0.0, 9.335295], [5.295593, 0.0, 14.035336], [5.762947, 1.5115, 4.634189], [9.190842, 1.5115, 9.323938], [12.476437, 1.5115, 14.077783], [14.662189, -0.0, 1.780102], [3.422493, 0.0, 6.473749], [6.838312, -0.0, 11.1549], [7.293022, 1.5115, 1.792641], [10.70011, 1.5115, 6.481936], [14.091238, 1.5115, 11.113848], [3.440773, 0.0, 2.815645], [6.870824, 0.0, 7.525859], [10.260503, -0.0, 12.190222], [10.704233, 1.5115, 2.862758], [14.131057, 1.5115, 7.562096], [3.080439, 1.5115, 12.144384], [13.39425, -0.0, 15.13664], [16.823011, 0.0, 19.913955], [5.585418, 0.0, 24.736012], [6.245555, 1.5115, 15.037702], [9.644735, 1.5115, 19.820549], [13.048281, 1.5115, 24.69258], [8.567879, -0.0, 15.107777], [11.972166, 0.0, 19.901267], [15.409677, 0.0, 24.700322], [15.948711, 1.5115, 15.296613], [4.717886, 1.5115, 20.097694], [8.167491, 1.5115, 24.931424], [3.825146, -0.0, 15.301113], [7.239262, 0.0, 20.084812], [10.655988, -0.0, 24.892146], [11.019384, 1.5115, 15.324159], [14.44364, 1.5115, 20.135468], [17.875916, 1.5115, 24.966641], [5.662039, -0.0, 17.461461], [9.07061, 0.0, 22.258113], [12.284772, -0.0, 27.181046], [12.806516, 1.5115, 17.572506], [16.225758, 1.5115, 22.379901], [19.654753, 1.5115, 27.20099], [15.258456, -0.0, 17.846061], [18.666217, 0.0, 22.655429], [7.490471, 0.0, 27.415241], [8.103345, 1.5115, 17.754737], [11.504391, 1.5115, 22.569036], [14.806759, 1.5115, 27.386105], [10.424324, 0.0, 17.791539], [13.836764, 0.0, 22.600221], [17.201367, -0.0, 27.420034], [17.640765, 1.5115, 17.759313], [6.394072, 1.5115, 22.570791], [9.971723, 1.5115, 27.43347], [15.28309, -0.0, 14.039215], [4.065652, 0.0, 18.83669], [7.498301, -0.0, 23.672581], [7.970011, 1.5115, 14.036223], [11.37119, 1.5115, 18.815969], [14.789494, 1.5115, 23.661389], [8.699537, 0.0, 18.817267], [12.115886, 0.0, 23.620742], [15.466081, -0.0, 28.418515], [15.888526, 1.5115, 18.861822], [19.300221, 1.5115, 23.6655], [2.329706, 1.5115, -0.074136], [10.201586, 0.0, 15.946241], [13.612364, 0.0, 20.740972], [17.0336, 0.0, 25.552704], [17.64584, 1.5115, 15.915396], [6.412663, 1.5115, 20.723556], [9.86431, 1.5115, 25.57562], [13.651435, -0.0, 16.981367], [17.060924, 0.0, 21.765927], [5.832891, 0.0, 26.591777], [6.508837, 1.5115, 16.875159], [9.919513, 1.5115, 21.659794], [13.158073, 1.5115, 26.571371]]}}, "run_times": ["r²SCAN relaxation of a strained layer in the DFT code, 2 runs (20 atoms): 23 to 43 s each on 16 vCPUs (AMD EPYC).", "r²SCAN bands and permittivity of a strained layer in the DFT code, 2 runs (20 atoms): 170 to 202 s each on 16 vCPUs (AMD EPYC).", "r²SCAN, HSE06, dielectric-dependent hybrid and spin–orbit levels of a strained layer in the DFT code, 2 runs (20 atoms): 53 to 83 s each on 16 vCPUs (AMD EPYC).", "r²SCAN relaxation of the superlattice (120 atoms): 349 s on 16 vCPUs (AMD EPYC)."]}